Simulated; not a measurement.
{"formula": "HfTi4Ru", "space_group": "C2/m", "property": "optical response and colour of a metal", "method": {"name": "r²SCAN", "program": "dft", "known_error": "In our tests on 21 metals, its reflectance near 633 nm missed the measured one by 4 percentage points in the median, but by 19 to 28 in copper, TiN and AuAl₂, and in an earlier test by 38 in VN."}, "notes": ["The spectrum is that of independent particles, without local fields or spin–orbit coupling. The free electrons' damping isn't calculated, but taken as 0.1 eV. The transitions between bands are smeared by 0.1 eV, and their lifetimes, which would smooth peaks and dips, are left out.", "A reflectance is a flat surface's at normal incidence, and the colour is that of its mirror reflection in daylight. They and ε are means over polarisations. The film is free-standing and has that mean ε, and the sunlight is AM1.5G. The sphere is far smaller than the wavelength, and a value for a range is a mean over photon energy.", "The lowest plasmon is taken as the first energy at which ε₁ rises through zero with an ε₂ under 2, or under 5 if that zero is sharp. The strongest peak of energy loss can lie far higher. Over 8 eV ε₁ often grazes zero, so the plasmon can be many eV wide, and another zero could have counted. Its energy hasn't been tested against measurement."], "structure": {"cell": {"a": 9.741, "b": 4.518, "c": 5.548, "beta": 123.1}, "sites": [["Hf", "2a", 0, 0, 0], ["Ti", "4i", 0.2937, 0, 0.6478], ["Ti", "4i", 0.3475, 0, 0.1891], ["Ru", "2c", 0, 0, 0.5]], "relaxed_in": "r²SCAN", "starting_structure": "a calculated one from the Alexandria database"}, "values": {"unscreened_plasma_energy_of_free_electrons_eV": 2.82, "least_unscreened_plasma_energy_over_polarisations_eV": 2.54, "polarisation_of_plasmon_and_onset": "in the direction in which the crystal conducts best", "lowest_plasmon_eV": 9.65, "interband_onset_eV": null, "reflectance_percent": {"450 nm": 55, "550 nm": 57, "633 nm": 55, "650 nm": 55}, "permittivity_at_633_nm": {"ε1": 6.0, "ε2": 27}, "interband_ε2": {"0.5 eV": 68, "0.75 eV": 45, "1 eV": 34, "1.25 eV": 28, "1.5 eV": 29, "2 eV": 27, "3 eV": 20, "5 eV": 11}, "colour_CIELAB": {"L*": 80, "a*": -2, "b*": 1, "C*": 2}, "sunlight_absorbed_by_an_opaque_piece_percent": 42, "daylight_through_a_10_nm_film_percent": 16, "width_of_hyperbolic_range_eV": 0.0, "absorption_of_a_small_sphere_in_water_um2_per_um3": {"400 to 700 nm": 11, "700 to 1350 nm": 4.3}, "mean_interband_ε2_from_800_to_2500_nm": 38}, "ground_state": {"method": "r²SCAN", "program": "dft", "energy_above_hull_meV_per_atom": 17, "magnetic_order": "none"}, "notes_on_the_results": {"notes": ["The free electrons' plasma energy is 2.82 eV (3.1 along b, 2.8 at 5° from c and 2.5 nearly perpendicular to the bc plane). The plasmon is given for light polarised in the direction in which the crystal conducts best. That polarisation's ε₁ first rises through zero at 1.25 eV, but with an ε₂ of 24 that is too damped to count as a plasmon. The lowest zero that is sharp, or has little loss, is the plasmon at 9.65 eV.", "For light polarised in the direction in which the crystal conducts best, the ε₂ of the transitions between bands is already over 1 at 0.3 eV, the lowest energy that is looked at, so no onset is given. A clear window, in which it stays under 1 just above the plasmon, is looked for only where the plasmon lies under 5 eV.", "At 633 nm, depending on the polarisation, the reflectance runs from 53 to 57%, a contrast of 5 points by the unrounded values.", "The absorption of a small sphere of it in water has no strong, clear peak between 0.5 and 5 eV, but rises to 47 μm² per μm³ by 5 eV. The sphere's plasmon needs ε₁ near −3.5 and a small ε₂.", "From 2.27 eV to 3.16 eV, ε₁ is negative for one polarisation and positive for another, and that is the widest of several such stretches. But to count as hyperbolic it has to be larger in size than ε₂ in both, and no such range is 0.05 eV wide. Within that stretch it comes nearest at 2.48 eV, where ε is −3.4 + 25i along b and 3.4 + 25i at 13° from a."]}, "run_times": {"this_property": ["r²SCAN single point with independent-particle optics (6 atoms, 576 k-points, 288-point k-mesh for the optics, 107 bands, k·p interpolation between the k-points): 88 s on 4 vCPUs (AMD EPYC)."]}}